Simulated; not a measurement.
{"series": "The residual resistivity of amorphous Ru–Ta–C with Ru:Ta about 4:1", "what_changes": "the share of C", "about": "These values are gathered from the members' own records, and the series may have further members that aren't given here. A pair of members is compared in the methods that have both. The methods disagree on it if two put it in opposite orders, each by more than any stated margin, and it's otherwise too close to tell if one is within that margin. Signs are counted likewise. A percentage is null where the mean size is within the margin. Agreement between methods doesn't show that they're right.", "quantities": [{"quantity": "the residual resistivity, in µΩ·cm", "methods_and_checks": ["The Kubo–Greenwood formula on plane-wave DFT in VASP, with our own extrapolation from an added scattering rate η to none, in three glasses of about 140 atoms that a learned potential quenched, with their atoms at rest after relaxations by a learned potential and then PBEsol. The cells' scatter leaves a value unsure by several per cent or more, in all the methods alike, so close members' order is unsure. We haven't tested the size of the glass's cell, or the speed of its quench. This method missed its lab check on glasses. r²SCAN (or PBEsol, for one with moments) was off by a factor of 1.5 on average, where our limit for passing is 1.35, against the measured resistivities of 14 amorphous alloys of transition metals with Si, Al or N. It was too low for 12 of them, and sevenfold too low for the richest in Si. It also put two of Ti with Si in the wrong order, among three pairs that differ only in composition. All were of two elements, only one had N, and none had Cu, Ru, Rh, Ir, B, C, O or two transition metals."], "members": [{"member": "10.0 at.% C", "r²SCAN": 130.0, "PBEsol": 125.0, "LDA": 123.0}, {"member": "25.0 at.% C", "note": "Up to 6 of a cell's light atoms ended within 1.6 Å of another, and so are bonded to each other.", "r²SCAN": 143.0, "PBEsol": 138.0, "LDA": 137.0}, {"member": "40.0 at.% C", "note": "Up to 21 of a cell's light atoms ended within 1.6 Å of another, and so are bonded to each other.", "r²SCAN": 193.0, "PBEsol": 186.0, "LDA": 184.0}], "agreement": {"margin": 10.0, "all methods": {"on_each_member's_sign": {"agree": 3, "disagree": 0}, "on_each_pair's_order": {"agree": 3, "disagree": 0}}, "PBEsol against r²SCAN": {"on_each_member's_sign": {"agree": 3, "disagree": 0}, "on_each_pair's_order": {"agree": 3, "disagree": 0}, "mean_difference": -5.67, "mean_absolute_difference_as_percent_of_the_mean_size": 3.6, "mean_absolute_difference_in_changes_between_members_as_percent_of_their_mean_size": 3.2}, "LDA against r²SCAN": {"on_each_member's_sign": {"agree": 3, "disagree": 0}, "on_each_pair's_order": {"agree": 3, "disagree": 0}, "mean_difference": -7.33, "mean_absolute_difference_as_percent_of_the_mean_size": 4.7, "mean_absolute_difference_in_changes_between_members_as_percent_of_their_mean_size": 4.8}}}]}